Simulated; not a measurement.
{"formula": "CsTaMoO6", "space_group": "Imma", "property": "Bader charges", "method": {"name": "r²SCAN, with Bader's analysis of the density", "program": "our DFT code", "known_error": "In our tests on over 100 crystals, our DFT code's and VASP's mean charges of an element differed by 0.01 e in the median, and by about 0.3 e at most, in perchlorates, where our DFT code's match a calculation with all the electrons."}, "notes": ["Sites are numbered by element in the order of the structure's list, and are given only where an element's atoms differ by 0.05 e or more.", "A Bader charge is not an oxidation state: in a salt it's usually smaller, and in an alloy it also counts how the atoms share the space.", "Our own script averages the atoms' charges, and gives any maximum of the density on a bond between two like atoms of a non-metal or metalloid to those atoms.", "The values leave out spin–orbit coupling.", "The remaining notes are on the crystal's structure and ground state.", "The gap in r²SCAN is typically 20 to 30% too narrow, by our tests."], "values": {"mean_charges_e": {"Cs": 0.92, "Ta": 3.06, "Mo": 2.93, "O": -1.15}, "charges_of_unlike_sites_e": {"O1": -1.08, "O2": -1.25, "O3": -1.15}, "mean_basin_volumes_Å3": {"Cs": 36.5, "Ta": 9.0, "Mo": 8.4, "O": 14.4}}, "structure": {"cell": {"a": 7.305, "b": 7.373, "c": 10.393}, "sites": [["Cs", "4e", 0, 0.25, 0.6268], ["Ta", "4a", 0, 0, 0], ["Mo", "4c", 0.25, 0.25, 0.25], ["O", "4e", 0, 0.25, 0.3066], ["O", "4e", 0, 0.25, 0.9362], ["O", "16j", 0.1891, 0.069, 0.1276]], "relaxed_in": "r²SCAN", "starting_structure": "a calculated one from the Alexandria database"}, "ground_state": {"method": "r²SCAN", "program": "our DFT code", "energy_above_hull_meV_per_atom": 0, "magnetic_order": "none"}, "run_times": {"this_property": ["Our DFT code, r²SCAN single point with Bader charges (18 atoms, 5×5×5 k-mesh): 39 s on 4 vCPUs (Intel Xeon)."]}}